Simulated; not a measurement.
{"what": "Modifying a surface, as before an etch: added HF, on bare α-Al₂O₃(1-102)", "coverage": "2 HF molecules in the cell, which is 1.6 per nm², or 2/5 for each (1×1) cell of the unreconstructed face", "series": "The coverage changes, through 1, 2, 5, 8, 10 and 15 in the cell.", "method": "Plane-wave PAW DFT in our DFT code, with a smooth cutoff centred on 570 eV, a Γ-centred 2×2 mesh, a dipole correction, and Gaussian smearing of 0.02 eV, extrapolated to zero. Slabs and gases were relaxed in r²SCAN+rVV10. RPBE, rev-vdW-DF2 and HSE06 are single points on the r²SCAN+rVV10 structures and lattice, and of those only rev-vdW-DF2 has dispersion. The cell keeps the untreated lattice, so a modified layer can be strained. Energies have no zero-point, thermal or spin–orbit terms, and none is a barrier. Each slab's energy had a search for lower electronic states, spin-polarised ones included (a lighter one in HSE06). Each gas is the lowest of a few shapes, in each functional's own lowest spin, which needn't be the measured ground state.", "starting_surface": "Al₆₀O₉₀, over 121.7 Å². The slab was cut from the bulk crystal, with 3 layers of five planes, of which the lowest is held. Its back is bare and relaxed.", "search": "Basin hopping with short anneals, on the learned potentials PET-MAD-XS and PET-MAD-S (1.6), which have no spin, tried 4,923 structures, with the added atoms on the surface, in its bonds and beneath it. The lowest structures with other added elements were also tried here, first on a learned potential. The surface's own atoms could move, but none was added or lost. A structure didn't count if a molecule had come off (but for a hydride that hydrogen bonds hold), if two like added atoms had bonded, if one lay among the held atoms, or if it stood over 6 Å above the starting top. DFT calculated 16 of them and relaxed 12, with PET-MAD-S choosing the optimiser's steps. The lowest in this cell needn't be the real surface's form, nor one that it can reach.", "known_errors": "This surface's values haven't been checked against measurements. On elemental metals, r²SCAN+rVV10 overbound 14 measured adatoms by a mean 12% of their bonds (0.41 eV), and RPBE erred by 5%. Against nine measured enthalpies of reactions among main-group gases, the bare electronic energies were off by a mean 2% (0.16 eV) in r²SCAN+rVV10, 8% in RPBE, 5% in rev-vdW-DF2 and 2% in HSE06. Against four of tungsten's fluorides, which also lack spin–orbit coupling, r²SCAN+rVV10 overbound by a mean 7% (0.9 eV). Removal energies haven't been checked against measurements, and aren't etch rates. They can jump by several eV between coverages, with how well the hole heals. Of about 1,600 whose remaining atoms another calculation also reached, a fifth were over 10% lower with the rest in its lowest known form. RPBE's removal energies can be far below the others'. In one test each on Si, TiN and HfO₂, relaxing the slabs in RPBE at its own volume raised them by 1, 5 and 19% (up to 0.65 eV), which closed under a fifth of that difference. A second search, twice as hard and from another seed, ended over 0.05 eV a cell above or below the first in 3 of 78 plain overlayers, and in 33 of 76 rebuilt layers. Those 33 differed by a median 3% of the mean reaction energy (0.04 eV), and four by over 10%. On the same structures and one k-point, VASP differed from our DFT code by a mean 0.7% in both 173 reaction energies (0.01 eV) and 100 removal energies (0.03 eV).", "lowest_structure_in_r²SCAN+rVV10": "The added atoms lie on the surface, and break none of its back bonds. Still whole: 0 of the 2 HF.", "reaction_energies_eV (negative is downhill)": [{"reaction": "HF(g) → HF(surface, split or whole)", "mean_from_the_starting_surface": {"r²SCAN+rVV10": -2.3, "RPBE": -1.76, "rev-vdW-DF2": -2.12, "HSE06": -2.03}, "methods_on_its_sign": "they agree", "mean_from_1_to_2_in_the_cell": {"r²SCAN+rVV10": -2.34, "RPBE": -1.78, "rev-vdW-DF2": -2.15, "HSE06": -2.07}}], "taking_off_an_atom": {"about": "The energy to take one atom of the surface into the gas, alone or with ligands from within 5 Å. PET-MAD-S ranked up to 12 unlike atoms that have enough within that reach, mostly with only their own and the nearest others, and DFT relaxed what the easiest of those left behind. That had no further search, so each value is an upper bound on its reaction's energy in this cell. A lone atom was taken from a modified site. Bonds and moves are net changes, since a like atom can drop into the hole. Only these products were tried.", "from_this_surface": [{"leaves_as": "H₂O(g)", "its_unpaired_electrons_in_r²SCAN+rVV10": 0, "energy_eV": {"r²SCAN+rVV10": 2.55, "RPBE": 1.78, "rev-vdW-DF2": 2.36, "HSE06": 2.24}, "methods_on_the_sign": "they agree", "bonds_cut": {"Al–O": 3, "O–H": 1}, "net_bonds_gained_by_the_rest": {"Al–F": 2}, "its_ligands": "It had 1 of its 2 ligands, and took 1 from other atoms.", "atoms_tried": 7, "largest_move_of_the_rest_Å": 2.8, "with_the_rest_in_its_lowest_known_form": {"about": "Another calculation reached a lower structure of the remaining atoms, as the surface with O replaced by 2 F (1 in the cell). Getting there from this one may take several hops, which weren't calculated.", "energy_eV": {"r²SCAN+rVV10": 2.41, "RPBE": 1.73, "rev-vdW-DF2": 2.26, "HSE06": 2.1}}}]}, "the_modified_layer": {"about": "All in r²SCAN+rVV10, as means over each group. For the surface's own atoms, two numbers are the values before and after the modification. Bonds are judged by distance. A back bond joins two of the starting surface's atoms, other than H and terminal groups, and counts as broken once it's 25% longer or another atom has gone into it. ICOHP (more negative for a stronger covalent bond, and not a bond energy) and the bond order ICOBI come from our DFT code's own, still provisional projection, and compare only between bonds of the same elements. Bader's charges are left out where their basins are in doubt. Löwdin's depend on the projection, and show only trends.", "added_atoms": [{"atoms": "2 F, bonded to 1 Al", "height_over_those_Å": 1.44, "Bader_charge_e": -0.88, "Löwdin_charge_e": -0.55, "F–Al": {"length_Å": 1.718, "ICOHP_eV": -6.95, "ICOBI": 0.52}}, {"atoms": "2 H, bonded to 1 O", "height_over_those_Å": 0.64, "Bader_charge_e": 0.65, "Löwdin_charge_e": 0.42, "H–O": {"length_Å": 0.986, "ICOHP_eV": -9.1, "ICOBI": 0.73}}], "lowest_and_highest_added_atom_over_the_starting_top_Å": [0.78, 1.38], "mean_distance_to_the_nearest_like_added_atom_Å": {"H": 4.78, "F": 4.77}, "the_surface's_atoms": [{"atoms": "2 Al, bonded to 1 F of the added atoms", "rise_Å": 0.33, "Bader_charge_e": [2.58, 2.61], "change_of_Löwdin_charge_e": 0.01, "back_bonds_an_atom": {"before": 5.0, "kept": 5.0}, "kept_back_bonds": {"to": "O", "length_Å": [1.869, 1.983], "ICOHP_eV": [-5.0, -4.06], "ICOBI": [0.459, 0.365]}}, {"atoms": "2 O, bonded to 1 H of the added atoms", "rise_Å": 0.14, "Bader_charge_e": [-1.7, -1.54], "change_of_Löwdin_charge_e": 0.16, "back_bonds_an_atom": {"before": 3.0, "kept": 3.0}, "kept_back_bonds": {"to": "Al", "length_Å": [1.845, 1.994], "ICOHP_eV": [-5.51, -3.94], "ICOBI": [0.502, 0.348]}}], "broken_back_bonds_in_the_cell": 0}, "levels_eV": {"about": "The edges are the highest filled and lowest empty levels on the mesh, from the vacuum over the top face. The whole slab's are often states of its untreated back, so the upper half's take only levels with a third or more of their weight above about the starting slab's middle, and can jump by 1 eV or more as a level crosses that share. They are a thin slab's, which may be surface states, and aren't the bulk's ionisation energy or electron affinity.", "edges": {"r²SCAN+rVV10": {"before": {"whole_slab": [-6.56, -1.76], "upper_half": [-6.56, -1.76]}, "after": {"whole_slab": [-7.12, -2.3], "upper_half": [-7.12, -2.08]}}, "HSE06": {"before": {"whole_slab": [-7.35, -1.57], "upper_half": [-7.35, -1.57]}, "after": {"whole_slab": [-7.94, -2.13], "upper_half": [-7.94, -1.89]}}}, "rise_of_the_vacuum_level_over_the_held_atoms'_potential": {"r²SCAN+rVV10": 0.58, "RPBE": 0.57, "rev-vdW-DF2": 0.55, "HSE06": 0.61}}, "other_structures": {"others_that_r²SCAN+rVV10_relaxed_to_within_0.01_to_0.2_eV_a_cell": 3, "some_with_other_sites_or_bonds (which needn't be the next lowest)": [{"r²SCAN+rVV10_energy_above_this_one_eV_a_cell": 0.33, "added_atoms": "2 H bonded to 1 O; 1 F bonded to 1 Al; 1 F bonded to 2 Al. Broken bonds of the surface's own: 3. New ones: 1."}]}, "structure": {"about": "Relaxed in r²SCAN+rVV10, in Cartesian Å, and without its 80 deepest atoms.", "cell": [[10.798, 0.0, 0.0], [0.674, 11.272, 0.0], [0.0, 0.0, 28.0]], "added": ["F 10.68 2.92 12.38", "F 4.08 0.63 12.36", "H 1.46 2.40 11.78", "H 5.65 0.10 11.77"], "others": ["O 6.40 0.20 11.14", "O 2.20 2.47 11.13", "O 2.40 11.08 11.01", "O 8.31 2.07 11.01", "O 8.82 4.74 11.00", "O 6.60 8.86 11.00", "O 11.23 9.23 10.98", "O 4.64 6.98 10.98", "O 10.79 6.58 10.98", "O 4.14 4.32 10.97", "Al 9.77 3.22 10.95", "Al 3.21 0.87 10.89", "Al 9.06 6.49 10.60", "Al 0.68 11.00 10.60", "Al 4.86 8.75 10.59", "Al 1.33 7.76 10.57", "Al 5.52 5.50 10.57", "Al 6.61 2.07 10.56", "Al 7.98 9.95 10.55", "Al 2.42 4.32 10.55", "O 9.55 10.82 10.09", "O 7.15 6.30 10.08", "O 2.97 8.57 10.07", "O 10.59 1.50 10.06", "O 4.76 1.77 10.06", "O 6.39 3.82 10.06", "O 8.82 8.30 10.06", "O 0.60 4.03 10.05", "O 2.22 6.08 10.05", "O 4.67 10.54 10.04", "Al 8.82 1.30 9.34", "Al 7.95 4.59 9.33", "Al 2.85 10.31 9.32", "Al 0.40 5.72 9.30", "Al 7.02 7.97 9.30", "Al 4.59 3.48 9.30", "Al 3.70 6.90 9.29", "Al 10.32 9.14 9.29", "Al 1.24 2.34 9.27", "Al 5.40 0.13 9.21", "O 2.39 0.94 8.91", "O 6.95 1.33 8.90", "O 2.78 3.57 8.89", "O 8.99 3.16 8.87", "O 7.22 9.99 8.87", "O 1.02 10.39 8.86", "O 9.40 5.87 8.86", "O 5.22 8.13 8.85", "O 4.79 5.45 8.85", "O 0.62 7.70 8.85", "O 7.29 5.05 7.59", "O 5.28 3.22 7.58", "O 7.70 7.74 7.58", "O 9.70 9.56 7.58", "O 3.52 10.00 7.58", "O 9.45 0.97 7.58", "O 1.10 5.47 7.58", "O 3.10 7.31 7.58", "O 0.67 2.79 7.57", "O 4.84 0.55 7.55", "Al 3.02 0.65 7.21", "Al 9.65 2.90 7.21", "Al 2.17 4.01 7.20", "Al 8.78 6.27 7.20", "Al 11.21 10.79 7.20", "Al 5.48 5.15 7.19", "Al 7.90 9.67 7.19", "Al 6.36 1.77 7.19", "Al 1.29 7.41 7.19", "Al 4.59 8.54 7.19"]}, "beyond_DFT": {"method": "The RPA is exact exchange and the random-phase approximation's correlation on PBEsol's orbitals, in our DFT code, as single points without spin on the r²SCAN+rVV10 structures, and rSE adds renormalised single excitations. The slabs have one shifted k-point, or 2×2 where that needed a large correction, and 10 Å or more of vacuum, and the response a cutoff of 200 eV, with our DFT code's own corrections for the mesh and that cutoff. A 2×2 mesh moved three such energies by at most 2%, and six with large corrections by 1 to 22% (about 0.02 eV at most). 400 eV moved three on Si(100) by about 1%. These values haven't been checked against measurements.", "k_mesh": "1×1", "reaction": "HF(g) → HF(surface, split or whole)", "mean_from_the_starting_surface_eV": {"RPA": -2.1, "RPA+rSE": -2.22}}, "run_times": ["r²SCAN+rVV10 relaxation of the starting surface in our DFT code, with other functionals' single points (150 atoms): 1,498 s on 16 vCPUs (Intel Xeon).", "r²SCAN+rVV10 relaxations of a gas in our DFT code, with other functionals' single points, 2 runs (2 to 3 atoms): 800 to 1,851 s each on 8 vCPUs (AMD EPYC).", "relaxations with the treatment undone, on the learned potential PET-MAD-S (1.6): 32 s on 16 vCPUs (Intel Xeon).", "HSE06 single points in our DFT code, from r²SCAN+rVV10's states (150 atoms): 586 s on 32 vCPUs (Intel Xeon).", "basin hopping on the learned potentials PET-MAD-XS and PET-MAD-S (1.6), 2 runs (154 atoms): 3,521 to 3,820 s each on 16 vCPUs (AMD EPYC).", "r²SCAN+rVV10 relaxations of a coverage's candidates in our DFT code, with other functionals' single points (154 atoms): 3,339 s on 16 vCPUs (Intel Xeon).", "relaxations with a learned potential, and not DFT, 2 runs (154 atoms): 2 s each on one shared H100.", "r²SCAN+rVV10 relaxations of the surfaces that products leave behind, in our DFT code, with other functionals' single points (151 atoms): 599 s on 16 vCPUs (AMD EPYC).", "HSE06 single points in our DFT code, from r²SCAN+rVV10's states (154 atoms): 53 s on one H100.", "the RPA on PBEsol's orbitals, in our DFT code, 2 runs (150 to 154 atoms): 50 to 51 s each on one H100.", "the RPA on PBEsol's orbitals, in our DFT code (2 atoms): 10 s on one H200."]}